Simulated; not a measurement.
{"formula": "Ba8Ni2Ag", "space_group": "C2/m", "property": "orbital make-up of the electronic states", "method": {"name": "r²SCAN, with Löwdin's projections of the states", "program": "our DFT code", "known_error": "In our tests on 61 crystals, our DFT code and VASP agreed within 0.05 eV on a centre and 1 point on a share nine times in ten, but another choice of orbitals often changes a share by 10 to 60% of itself, and typically moves a centre by 0.1 eV, or by 0.3 for an early metal's d and 0.7 for a metal's p."}, "notes": ["Our DFT code projects the states on free atoms' orbitals, made orthogonal by Löwdin's method, and our own script averages over energy, so counts and shares are approximate."], "caution": "Some of these results are doubtful; see the notes after them.", "values": {"filled_shells": null, "shares_at_the_fermi_level_percent": null}, "structure": {"cell": {"a": 14.432, "b": 11.236, "c": 6.678, "beta": 91.96}, "sites": [["Ba", "4i", 0.1827, 0, 0.7314], ["Ba", "4i", 0.3963, 0, 0.2545], ["Ba", "8j", 0.1127, 0.2317, 0.2376], ["Ni", "4i", 0.3895, 0, 0.7559], ["Ag", "2a", 0, 0, 0]], "relaxed_in": "r²SCAN", "starting_structure": "a calculated one from the Alexandria database"}, "ground_state": {"method": "r²SCAN", "program": "our DFT code", "energy_above_hull_meV_per_atom": 93, "magnetic_order": "ferromagnetic", "kind_of_order_is_decided_in_this_method": false}, "notes_on_the_results": {"notes": ["A run for this analysis departs from the ground state's: a moment differs by 0.49 μB. So one of the two isn't converged, or they are in different states. For that reason its figures, which follow, don't count as the crystal's values. Filled states per atom, of the shells that this analysis covers, with their centre, and in brackets their mean energies around the 10% and the 90% mark: Ba 5p, 6.0 electrons at −14.50 eV (−14.75 to −14.14); Ni 3d, 9.2 electrons at −1.43 eV (−1.58 to −1.22); Ag 4d, 9.9 electrons at −5.07 eV (−5.16 to −4.99). Energies are from the Fermi level, and states are counted down to −12 eV, or −17 for Ba 5p. A shell may have gaps between its marks, and a little weight in a distant band can pull either one far out.", "A run for this analysis departs from the ground state's: a moment differs by 0.49 μB. So one of the two isn't converged, or they are in different states. For that reason its figures, which follow, don't count as the crystal's values. States at the Fermi level, per eV and per atom of each element: Ba 5d 0.685, Ni 3d 0.153 and Ag 4d 0.025. So the states there are 73% Ba 5d, 4% Ni 3d and 22% in other orbitals. The d shell of Ba is wide enough to take in part of its neighbours' states, so its share can be too high. All the states, of both spins, per eV and atom: 0.679 at the Fermi level. Below it they average 0.734 over 0.3 eV and 1.495 over 1.5 eV, and above it 0.787 and 1.568. Within 1.5 eV of the Fermi level, and averaged over about 0.1 eV, that density is highest (5.03) at −1.45 eV, and stays above half of that from −1.63 to −1.23 eV, which reaches beyond those 1.5 eV. It is lowest (0.62) at −0.35 eV.", "The remaining notes are on the crystal's structure and ground state.", "The magnetic order is undecided, since no order with opposed spins was tried. DFT often gives a metal weak moments that the real one lacks, so this one's may not be real."]}, "run_times": {"this_property": ["Our DFT code, r²SCAN single point with density of states, 8 runs (11 atoms, 640-point k-mesh for the density of states, spin-polarised): from 3.7 min (96 k-points) to 13 min (288 k-points) on 16 vCPUs, summing to 59 min.", "Of these, the runs added for the analysis of the shells (methods run: r²SCAN) used 8.6 vCPU-hours.", "Of these, the runs added for the analysis of the Fermi level (methods run: r²SCAN) used 7.1 vCPU-hours.", "A calculation may also rest on runs that weren't added for it."]}}